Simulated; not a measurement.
{"formula": "FrEuW2O8", "space_group": "C2/c", "property": "effective masses", "method": {"name": "r²SCAN+U without spin–orbit coupling or phonons, as the bare bands' conductivity masses, averaged over each edge's carriers at 300 K", "program": "The DFT code and BoltzTraP2 26.3.1", "known_error": "We have no test on magnets or on bands as narrow as its electrons', whose masses depend strongly on the functional and the U, and whose real carriers often hop as small polarons."}, "notes": ["A carrier's mass is the harmonic mean over directions.", "The distance to the next band is the least at one k-point, among the states within 0.1 eV of the edge.", "A density-of-states mass is that of one band with both spins which would hold as many carriers.", "Spin–orbit coupling on its heavy atoms can change the masses markedly.", "The moments are held in their order, which a real crystal may have lost at 300 K. Another order, even of nearly the same energy, can halve or double a heavy mass.", "These masses can depend strongly on the U, and with the same U two codes differed by a quarter in one of our tests. Real carriers in such a crystal may hop as small polarons, which are left out.", "The remaining notes are on the crystal's structure and ground state.", "Nearly all the compounds of Fr from which the hull is built are copies of like elements' compounds, so a missing competing phase is likelier than usual.", "r²SCAN puts Eu's filled 4f levels too high, which narrows the gap of a compound of divalent Eu or closes it, and its volume can be 5% too small. It also binds trivalent Eu too weakly, by about 0.6 eV for each Eu atom beyond its usual error, in our test against measurement.", "Beside the open 4f shell of trivalent Ce, Eu or Yb, the gap in r²SCAN+U usually opens at the 4f levels, and was 4 to 8 times too narrow in our tests on five oxides.", "r²SCAN+U can choose the wrong magnetic order, or give one to a crystal that really has none."], "caution": "Some of these results are doubtful; see the notes after them.", "structure": {"cell": {"a": 10.834, "b": 10.807, "c": 7.665, "beta": 130.03}, "sites": [["Fr", "4e", 0, 0.1959, 0.25], ["Eu", "4e", 0, 0.7729, 0.25], ["W", "8f", 0.1905, 0.4964, 0.7245], ["O", "8f", 0.0232, 0.3952, 0.9704], ["O", "8f", 0.1383, 0.0776, 0.7068], ["O", "8f", 0.183, 0.436, 0.4289], ["O", "8f", 0.2288, 0.1549, 0.1372]], "relaxed_in": "r²SCAN+U (U = 3 eV on W)", "starting_structure": "a guess, made by putting other elements into another crystal's structure, with its cell estimated from like compounds, by learned potentials and a fit to DFT's volumes"}, "values": {"electron_mass_mₑ": 12, "electron_masses_by_direction_mₑ": {"at 13° from the normal to the bc plane": 7.0, "along b": 14, "at 13° from c": 24}, "electron_density_of_states_mass_mₑ": 7.8, "effective_density_of_conduction_states_at_300_K_per_cm3": 5.5e+20, "conduction_bottom_at": "Γ", "distance_to_the_next_conduction_band_of_its_spin_eV": 0.01, "distance_to_the_conduction_bottom_of_the_other_spin_eV": 3.68, "hole_mass_mₑ": 2.4, "hole_masses_by_direction_mₑ": {"at 3° from the normal to the ab plane": 1.6, "at 3° from a": 2.9, "along b": 3.5}, "hole_density_of_states_mass_mₑ": 1.5, "effective_density_of_valence_states_at_300_K_per_cm3": 4.4e+19, "valence_top_at": "Γ", "distance_to_the_next_valence_band_of_its_spin_eV": 0.09, "distance_to_the_valence_top_of_the_other_spin_eV": 0.14}, "ground_state": {"method": "r²SCAN+U", "program": "dft", "energy_above_hull_meV_per_atom": 18, "magnetic_order": "ferromagnetic", "kind_of_order_is_decided_in_this_method": false}, "notes_on_the_results": {"notes": ["The gap of these bands, 0.28 eV, is well under HSE06's, 2.68, so their edges may be other states than the real ones, or have other shapes.", "The remaining notes are on the crystal's structure and ground state.", "Its Eu has a moment of about 6 μB, which marks it as trivalent, or nearly so. The real trivalent ion has no moment in its ground state, since its orbital moment, which is left out here, cancels its spin. r²SCAN+U also puts its one empty majority-spin 4f level at or just above the Fermi level, which closes any real gap or makes it far too narrow.", "The magnetic order is undecided, since the lowest states are too close to rank with confidence."]}, "run_times": {"this_property": ["r²SCAN+U single point with band energies, 5 runs (24 atoms, 5×5×5 k-mesh, spin-polarised): from 2.0 min (bands at 53 k-points) to 6.5 min (bands at 276 k-points) on 16 vCPUs (Intel Xeon), summing to 21 min.", "BoltzTraP2, band interpolation and Boltzmann transport (24 atoms, 15 bands, 377 irreducible k-points): 11 s on 4 vCPUs (Intel Xeon).", "Together these used 5.6 vCPU-hours."]}}